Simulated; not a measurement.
{"formula": "XeF3", "space_group": "P2_1/c", "property": "refractive index and optical absorption", "method": {"name": "r²SCAN with spin–orbit coupling, by independent particles, with the shift that would give HSE06's gap without the coupling, and without excitons, local fields or phonons", "program": "dft", "known_error": "In our tests it missed 15 measured gaps of compounds of Tl, Pb or Bi by 0.4 eV on average, mostly too low, and eight refractive indices were 4% too high."}, "notes": ["Each transition is smeared by 0.1 eV, which limits how well an onset is placed.", "Local fields, which are strong in a molecule or a molecular ion, would lower the index most along its bonds, and can halve the birefringence.", "The onsets rest on HSE06's gap, which is too narrow in such crystals, and leave out excitons, which lower a real edge and so take back much of that error, or reverse it. In our two tests, that gap lay 0.3 and 0.4 eV above the measured edge of absorption.", "The remaining notes are on the crystal's structure and ground state.", "In a crystal of molecules, the gap in r²SCAN+rVV10 was typically 35 to 45% narrower than by G₀W₀ in our tests.", "With spin–orbit coupling a gap in r²SCAN+rVV10 is usually too narrow, so it needn't be nearer the real one than the gap without."], "values": {"refractive_index_at_long_wavelengths": 1.73, "electronic_permittivity": 3.0, "refractive_index_at_589_nm": 1.77, "refractive_index_at_589_nm_by_polarisation": {"along b": 1.69, "at 42° from c": 1.76, "at 45° from a": 1.85}, "birefringence_at_long_wavelengths": 0.157, "birefringence_at_589_nm": 0.168, "abbe_number": 28, "onset_of_direct_absorption_at_1_per_μm_eV": 4.42, "onset_above_band_gap_eV": 0.1, "onset_of_direct_absorption_at_10_per_μm_eV": 5.9, "direct_absorption_at_589_nm_per_μm": 0, "efficiency_of_an_ideal_solar_cell_0.5_μm_thick_by_direct_absorption_percent": 0.0}, "structure": {"cell": {"a": 6.316, "b": 7.254, "c": 6.182, "beta": 92.58}, "sites": [["Xe", "2a", 0, 0, 0], ["Xe", "2d", 0.5, 0, 0.5], ["F", "4e", -0.0052, 0.0872, 0.6987], ["F", "4e", 0.2874, 0.5979, 0.4741], ["F", "4e", 0.3238, 0.1907, 0.3378]], "relaxed_in": "r²SCAN+rVV10", "starting_structure": "a measured one from the Crystallography Open Database"}, "ground_state": {"method": "r²SCAN+rVV10", "program": "dft", "energy_above_hull_meV_per_atom": 3, "magnetic_order": "none"}, "notes_on_the_results": {"notes": ["Every transition is moved up by 1.16 eV, which without the coupling would make the least direct gap 4.72 eV, as in HSE06. The coupling narrows r²SCAN's least direct gap by 0.35 eV, to 3.22 eV, which the shift makes 4.37 eV. It narrows r²SCAN's band gap by 0.36 eV, and the same change turns the 4.68 eV in HSE06 into 4.32 eV.", "The polarisations' onsets lie close together: their spread, from where one reaches 1 per μm to where all do, is 0.05 eV.", "Up to 11 eV, the mean ε₂, smoothed by 0.1 eV, has peaks of 5.0 at 6.2 eV, 6.8 at 7.2 eV and 3.1 at 8.6 eV.", "Without the coupling, by the same functional and shift, absorption would reach 1 per μm at 4.79 eV, which is 0.11 eV above its band gap of 4.68 eV; the spread between polarisations would be 0.11 eV; the index at 589 nm would be 1.77; the Abbe number would be 28.5; a film's efficiency would be 0.0%.", "The remaining notes are on the crystal's structure and ground state.", "Its volume ends 9% smaller than in the measured structure from which it began. The calculation leaves out thermal and zero-point expansion."]}, "run_times": {"this_property": ["r²SCAN single point (16 atoms, 36 k-points): 8 s on 4 vCPUs (AMD EPYC).", "r²SCAN single point (16 atoms, 144 k-points): 7 s on 16 vCPUs (AMD EPYC).", "r²SCAN single point with band energies (16 atoms, 36 k-points, bands at 99 k-points): 11 s on 16 vCPUs (AMD EPYC).", "r²SCAN single point with band energies (16 atoms, 36 k-points, bands at 37 k-points): 15 s on 4 vCPUs (AMD EPYC).", "HSE06 single point with band energies (16 atoms, 3×3×3 k-mesh, bands at 11 k-points): 18 s on 16 vCPUs (AMD EPYC).", "r²SCAN+SOC single point with band energies (16 atoms, 36 k-points, with a search for the band edges over many further k-points): 11 s on 16 vCPUs (AMD EPYC).", "r²SCAN+SOC single point with independent-particle optics (16 atoms, 48 k-points, 1,296-point k-mesh for the optics, 230 bands): 8.5 min on 16 vCPUs (AMD EPYC).", "r²SCAN single point with independent-particle optics (16 atoms, 48 k-points, 1,296-point k-mesh for the optics, 115 bands): 61 s on 16 vCPUs (AMD EPYC).", "r²SCAN single point with independent-particle optics (16 atoms, 60 k-points, 115 bands, k·p interpolation between the k-points): 46 s on 4 vCPUs (AMD EPYC).", "Together these used 2.8 vCPU-hours."]}}